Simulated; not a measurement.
{"formula": "Ag2Ti2P2S11", "space_group": "Pnma", "property": "refractive index and optical absorption", "method": {"name": "r²SCAN+rVV10 by independent particles, moved to HSE06's gap, without excitons, local fields, phonons or spin–orbit coupling", "program": "dft", "known_error": "In our tests on 54 crystals with direct gaps over 1.2 eV, it missed the refractive index measured below the gap by 3% on average, while Abbe numbers were about a quarter too high, and absorption near the edge was often only half the measured."}, "notes": ["Local fields would lower the index and the absorption most for light polarised perpendicular to its layers. In our tests on four layered semiconductors, that index less the one within the layers was 0.2 to 0.6 too high, so a large birefringence may be half the real one, and a small one many times too small or of the wrong sign.", "The onsets share the error of HSE06's gap. In our tests on nine compounds of Cu with an early transition metal, HSE06 was usually too wide, by 0.3 eV on average, and in two such oxides of Ag it was within 0.25.", "Coordinates of k are in the reciprocal axes of the conventional cell.", "The remaining notes are on the crystal's structure and ground state.", "r²SCAN+rVV10 puts Cu's and Ag's filled d levels too high, so such a compound's gap is typically 0.6 to 1.1 eV too narrow, and can close."], "caution": "Some of these results are doubtful; see the notes after them.", "structure": {"cell": {"a": 8.496, "b": 6.83, "c": 24.084}, "sites": [["Ag", "4c", 0.0997, 0.25, 0.1942], ["Ag", "4c", 0.1082, 0.25, 0.6928], ["Ti", "8d", 0.2446, 0.5044, 0.9218], ["P", "4c", 0.0012, 0.25, 0.847], ["P", "4c", 0.4954, 0.25, 0.1509], ["S", "4c", 0.1404, 0.25, 0.4842], ["S", "4c", 0.2394, 0.25, 0.343], ["S", "4c", 0.2448, 0.25, 0.8453], ["S", "4c", 0.259, 0.25, 0.9848], ["S", "4c", 0.3799, 0.25, 0.4824], ["S", "4c", 0.3872, 0.25, 0.2254], ["S", "4c", 0.3945, 0.25, 0.7272], ["S", "8d", 0.0399, 0.5035, 0.1068], ["S", "8d", 0.043, 0.0037, 0.6075]], "relaxed_in": "r²SCAN+rVV10", "starting_structure": "a calculated one from the Materials Project"}, "values": {"refractive_index_at_long_wavelengths": 2.69, "electronic_permittivity": 7.22, "refractive_index_at_589_nm": 3.01, "refractive_index_at_589_nm_by_polarisation": {"along a": 2.93, "along b": 3.18, "along c": 2.91}, "birefringence_at_long_wavelengths": 0.12, "birefringence_at_589_nm": 0.274, "abbe_number": null, "onset_of_direct_absorption_at_1_per_μm_eV": 2.21, "onset_above_band_gap_eV": 0.62, "onset_of_direct_absorption_at_10_per_μm_eV": 2.65, "direct_absorption_at_589_nm_per_μm": 0.25, "efficiency_of_an_ideal_solar_cell_0.5_μm_thick_by_direct_absorption_percent": 17.0}, "ground_state": {"method": "r²SCAN+rVV10", "program": "dft", "energy_above_hull_meV_per_atom": 0, "magnetic_order": "none"}, "notes_on_the_results": {"notes": ["Every transition is moved up by 0.79 eV, which makes the least direct gap 1.62 eV, as in HSE06. The band gap in HSE06 is 1.59 eV, and without phonons nothing is absorbed between the two.", "The transition across r²SCAN+rVV10's least direct gap, at a point near k = (0.3, 0, 0), is forbidden or nearly so: its Kane energy 2|p|²/m is under 0.01 eV. The first transition at that point whose mean Kane energy is 1 eV or more lies 1.10 eV higher.", "Direct absorption that is under 1 per μm, but can still matter in a thick piece, begins at the least direct gap of 1.62 eV.", "Some polarisation reaches 1 per μm at 1.66 eV, but from 1.82 to 2.17 eV none does, and only at 2.30 eV do they all. By axis, it is first reached at 2.21 eV along a, 1.66 eV along b and 2.30 eV along c. In between, the strongest absorption falls back to 0.27 per μm, at 1.96 eV.", "Up to 9 eV, the mean ε₂, smoothed by 0.1 eV, has a peak of 8.6 at 5.3 eV.", "Light of 589 nm lies above the direct gap, so the index there is the real part of a complex one, which we haven't tested and which can change fast with the wavelength. The mean index rises by 0.3691 from 656 to 486 nm, for an Abbe number of 5.5, which doesn't count, since the crystal absorbs at or near those wavelengths.", "Sunlight (AM1.5G) offers 25.8 mA/cm² above the band gap of 1.59 eV, of which a film 500 nm thick on a mirror, with no reflection at its front, absorbs 14.4. With only the radiative loss of a perfect absorber with that gap, a film's efficiency would be 17.0%.", "A weaker band lies below the main absorption, and the onset at 1 per μm may be either's."]}, "run_times": {"this_property": ["HSE06 single point with band energies (68 atoms, 4 k-points, bands at 8 k-points): 76 s on 32 vCPUs (AMD EPYC).", "r²SCAN+rVV10 single point with independent-particle optics (68 atoms, 24 k-points, 12-point k-mesh for the optics, 581 bands, k·p interpolation between the k-points): 2.4 min on 16 vCPUs (AMD EPYC).", "r²SCAN+rVV10 single point with independent-particle optics (68 atoms, 24 k-points, 1 k-point for the optics, 134 empty bands): 1.9 min on 16 vCPUs (AMD EPYC).", "Together these used 1.8 vCPU-hours."]}}